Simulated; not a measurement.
{"material": "amorphous Hf₅₀Y₂₆Si₂₄ oxide", "nominal_atomic_percent": {"Hf": 17.42, "O": 65.16, "Si": 8.36, "Y": 9.06}, "how_its_cells_were_made": "The learned potential PET-MAD-S 1.6 cooled 6 melts of about 100 atoms (starting temperature 4200 to 4500 K) at 91 to 99 K/ps, with its pressure corrected to DFT's, to 45% of their starting temperature, and then to 300 K in a few ps. VASP, in r²SCAN+rVV10 without spin, then relaxed each glass's atoms and volume at 0 K. Springs kept the hot anions from pairing. So fast a quench leaves more disorder than a real glass has, and the composition may really crystallise or unmix.", "cell": "Number 1 of 6. One cell's values scatter about the glass's.", "atoms_in_the_cell": {"Hf": 18, "O": 67, "Si": 8, "Y": 10}, "structure": {"method": "A learned potential's quench, last relaxed in r²SCAN+rVV10 by our DFT code.", "cubic_cell_side_angstrom": 10.99, "positions_angstrom": {"Hf": [[9.77, 6.13, 1.72], [5.03, 7.23, 9.33], [3.0, 1.15, 7.4], [6.98, 5.18, 0.15], [6.37, 0.89, 7.77], [1.39, 7.27, 0.58], [3.26, 2.85, 2.44], [10.9, 7.14, 6.06], [2.28, 5.16, 7.29], [2.02, 5.82, 3.7], [5.05, 6.33, 6.11], [4.96, 10.12, 5.54], [2.12, 8.61, 8.14], [2.17, 3.82, 10.28], [9.82, 1.54, 3.93], [7.49, 7.45, 4.39], [5.29, 3.87, 8.28], [10.14, 4.6, 9.54]], "O": [[0.93, 8.37, 9.82], [4.77, 1.14, 6.11], [6.4, 0.11, 4.28], [8.87, 1.87, 0.67], [6.4, 4.35, 1.86], [6.74, 0.76, 9.68], [10.66, 0.2, 8.62], [6.54, 0.03, 1.53], [2.32, 9.61, 0.92], [9.06, 8.45, 5.21], [0.87, 4.52, 8.66], [4.97, 2.2, 2.87], [1.1, 5.49, 5.53], [6.22, 10.06, 7.11], [0.6, 5.54, 2.27], [3.63, 9.88, 4.0], [4.55, 1.91, 8.47], [2.34, 1.16, 2.01], [10.47, 2.79, 2.52], [8.13, 6.93, 0.59], [5.36, 6.21, 10.94], [3.45, 4.48, 8.9], [8.24, 2.37, 4.69], [10.56, 8.0, 1.44], [0.66, 7.87, 4.35], [6.02, 6.71, 2.87], [4.18, 4.59, 6.49], [1.99, 1.12, 5.46], [3.9, 4.9, 2.78], [8.39, 5.83, 9.06], [3.55, 8.65, 9.78], [8.8, 9.78, 10.63], [6.3, 3.64, 10.02], [2.46, 7.3, 2.31], [2.06, 3.47, 4.07], [6.55, 8.32, 9.45], [0.57, 10.5, 2.68], [0.16, 3.35, 10.98], [10.69, 6.19, 10.73], [0.67, 0.4, 0.05], [6.66, 2.97, 7.0], [7.48, 9.01, 2.93], [2.17, 10.65, 8.72], [4.15, 0.17, 10.77], [8.93, 6.47, 3.47], [0.6, 9.08, 6.74], [2.14, 3.1, 6.77], [3.22, 10.01, 6.67], [3.58, 3.05, 0.49], [1.17, 6.86, 7.62], [9.3, 7.83, 7.7], [1.77, 1.97, 9.12], [3.7, 7.19, 7.54], [5.82, 5.82, 8.1], [8.75, 0.14, 2.96], [9.54, 5.42, 6.8], [9.25, 3.0, 8.87], [10.83, 2.66, 5.43], [4.82, 8.86, 0.99], [8.36, 0.88, 7.36], [3.54, 6.69, 4.77], [5.95, 4.8, 4.52], [2.29, 5.68, 10.93], [5.64, 8.2, 5.06], [10.42, 10.87, 4.99], [7.29, 6.61, 6.32], [9.03, 4.41, 0.72]], "Si": [[7.2, 10.67, 2.94], [1.02, 0.56, 9.44], [3.76, 9.67, 0.08], [8.43, 6.42, 7.51], [5.53, 5.16, 2.98], [9.91, 3.0, 1.04], [1.46, 2.67, 5.37], [1.47, 10.95, 1.42]], "Y": [[5.56, 1.69, 0.32], [4.28, 8.1, 3.02], [9.54, 10.08, 6.8], [6.99, 8.93, 0.49], [8.9, 0.84, 9.84], [1.63, 9.99, 4.88], [9.69, 8.01, 9.96], [9.96, 9.14, 3.23], [6.04, 2.48, 4.77], [8.94, 3.05, 6.74]]}}, "density": {"method": "The volume that VASP's r²SCAN+rVV10 gave after the learned potential's quench.", "known_error": "It was 4% from the measured density (root mean square) in 45 oxide glasses and dense films.", "g_per_cm3": 6.75}, "thermal_conductivity": {"method": "Calculated by the harmonic theory of Allen and Feldman, in r²SCAN+rVV10 without spin, by our plane-wave PAW DFT code. That relaxed the cell's atoms again at its volume, to 0.003 eV/Å, and found its force constants by perturbation theory, at 500 eV and Γ. They were interpolated to 4×4×4 wavevectors, with the long-ranged forces of the Born charges. A mode's diffusivity sums its couplings to the others by the heat flux, and we gave that sum's delta function a Gaussian's standard deviation of 1.1 meV, which is four spacings of the lower half of the modes. The modes have Bose–Einstein statistics, and the structure is frozen at every temperature. Anharmonicity, the long free paths of sound waves, any electrons' heat and a film's interfaces are left out.", "known_error": "It usually reads low, and it failed its check on films. For about 55 bulk oxide glasses at room temperature, it gave a median 0.8 of the measured value, and 0.65 to 1.1 for eight in ten. About a quarter of those were measured as diffusivities, which we multiplied by our own heat capacities. For 19 oxide and nitride films the median was 0.8 too, but that range was 0.5 to 1.6, and it predicted the changes between one laboratory's films no better than assuming none. In–Zn and In–Ga–Zn oxides read 0.45 to 0.75, and no oxide of Hf or Zr could be checked. Other temperatures are nearly unchecked, and the cold values can be much lower still, as Si₃N₄'s was at 100 K.", "cautions": ["Some of these results are doubtful; see the notes after them."], "at_300_k_w_per_m_k": 0.728, "along_x_y_and_z_at_300_k_w_per_m_k": [0.771, 0.697, 0.715], "by_temperature_w_per_m_k": {"100 K": 0.382, "150 K": 0.515, "200 K": 0.611, "250 K": 0.679, "300 K": 0.728, "400 K": 0.789, "500 K": 0.824, "600 K": 0.845}, "notes_on_the_results": {"cautions": ["In this cell, some interpolated modes away from Γ are imaginary, and are left out."]}}, "dielectric_response": {"method": "Perturbation theory in r²SCAN+rVV10 by our DFT code, on a shifted 2×2×2 mesh, with the ions' part from the harmonic modes at Γ. One soft mode can dominate that part in a cell.", "known_error": "These weren't themselves checked against measurements. In 356 oxide cells both constants were a median 2% above those of a method in VASP, whose static constant erred by about 25% against measured oxides. That one was 1.6 to 1.8 times too high for five of nine films with much La or Zr, and only 0.4 to 0.6 of the four highest measured constants, those of Nb₂O₅, SrTa₂O₆, LaLuO₃ and a bismuth borate.", "electronic_dielectric_constant": 3.74, "static_dielectric_constant": 15.6, "mean_born_charges_e": {"Hf": 4.77, "O": -2.26, "Si": 3.46, "Y": 3.82}}, "run_times": ["r²SCAN+rVV10 relaxation, perturbation theory with a field and Allen–Feldman sums in our DFT code (103 atoms): 762 s on 16 vCPUs (AMD EPYC)."]}